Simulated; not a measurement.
{"formula": "C", "space_group": "Fd-3m", "property": "a dopant's or impurity's charge states, levels and formation energy", "of": {"defect": "Y on C's site"}, "series": ["Guests on C's site in C (Fd-3m)", "Y on C's site in different crystals"], "results": {"r²SCAN": {"method": {"name": "r²SCAN supercell at one k-point, searched from several starting structures in PBEsol, with more supplied afterwards, corrected for its size, and set against HSE06's band edges, with the energies of the states that are stable or nearly so from a larger supercell of 280 atoms", "program": "VASP 6.6.1 for the supercells and the alignment of the band edges, and our DFT code for the host's permittivities, gap in HSE06 and competing phases, with our own scripts for the search, the relaxations and the size correction", "known_error": "As it's run here, 23 levels of single acceptors were 0.20 eV from measured ones on average, or 48% of their mean depth, and mostly too deep. It gave no value for 1 more, which may be the harder ones. The tests of the method as it's run here weren't blind: the calculation, and our rules for which values count, were refined after results on those cases had been seen, though nothing was fitted to them. With earlier builds and no larger supercell, a blind test missed our pass mark on 15 acceptors, whose depths were 0.20 eV from measured ones on average (75% of the mean depth), and mostly too large. Formation energies were checked only for 8 interstitial 3d metals in Si, and were 0.43 eV (16%) from measured ones on average, and mostly too low.", "formation_energies": "They are VASP's, all lowered by 0.03 eV, which is our DFT code's difference from it on single points at a charge of −1, each with its own elements. That is because VASP's PAW files here are lighter."}, "values": {"host_band_gap_in_HSE06_eV": 5.3, "stable_charges": [2, 1, 0, -1], "transition_levels": [{"charges": "+2/+1", "above_valence_band_eV": 0.51, "below_conduction_band_eV": 4.79}, {"charges": "+1/0", "above_valence_band_eV": 1.16, "below_conduction_band_eV": 4.13}, {"charges": "0/-1", "above_valence_band_eV": 2.48, "below_conduction_band_eV": 2.81}], "formation_energy_with_fermi_level_at_valence_band_top_eV": {"+3": 17.41, "+2": 16.44, "+1": 16.95, "0": 18.12, "-1": 20.6}, "formation_energy_with_fermi_level_in_mid_gap_eV": 17.95, "growth_for_these_energies": {"favours_the_defect": "most", "chemical_potentials_from_elements_at_0_K_eV": {"Y": -1.45, "C": 0.12}, "in_equilibrium_with": ["solid Y₄C₇ from the Materials Project"]}, "unpaired_electrons": {"+2": 3, "+1": 0, "0": 1, "-1": 0}, "capture_of_a_carrier": {"charge_before": 0, "captures": "electron", "zero_phonon_line_eV": 2.81, "relaxation_energy_eV": 0.4, "mean_phonon_energy_meV": 71, "huang_rhys_factor": 5.7, "classical_barrier_to_nonradiative_capture_eV": 3.6, "emission_peak_if_radiative_eV": 2.41, "emission_width_at_300_K_eV": 0.43}}, "bader_charges": {"method": "Bader's partition of r²SCAN's density in our DFT code, on VASP's structures and spins, in units of e. They are usually much smaller than formal charges.", "by_the_cell's_charge": {"+2": {"guest": 1.69, "atom_that_it_replaces": 0.0, "nearest_neighbours": [{"element": "C", "count": 7, "mean_charge": -0.2, "in_the_perfect_crystal": 0.0}]}, "+1": {"guest": 1.63, "atom_that_it_replaces": 0.0, "nearest_neighbours": [{"element": "C", "count": 4, "mean_charge": -0.31, "in_the_perfect_crystal": 0.0}]}, "0": {"guest": 1.6, "atom_that_it_replaces": 0.0, "nearest_neighbours": [{"element": "C", "count": 4, "mean_charge": -0.33, "in_the_perfect_crystal": 0.0}]}, "−1": {"guest": 1.55, "atom_that_it_replaces": 0.0, "nearest_neighbours": [{"element": "C", "count": 4, "mean_charge": -0.34, "in_the_perfect_crystal": 0.0}]}}}, "second_code": {"method": "Our DFT code repeated the stable states in r²SCAN as single points on VASP's structures and spins, with its own PAW files and its own energies of the elements. It then searched each for a lower electronic state, with the spin free and the atoms held. The structures, the band edges, any change in a larger supercell and any hydrogen-like estimate are taken from the first calculation, so those aren't checked.", "levels_above_valence_band": {"(+2/+1)": {"VASP_eV": 0.51, "dft_eV": 0.54, "difference_as_percent_of_the_gap": 0.6}, "(+1/0)": {"VASP_eV": 1.16, "dft_eV": 1.18, "difference_as_percent_of_the_gap": 0.3}, "(0/−1)": {"VASP_eV": 2.48, "dft_eV": 2.49, "difference_as_percent_of_the_gap": 0.1}}, "formation_energy_from_the_elements_in_mid_gap": {"VASP_eV": 16.42, "dft_eV": 16.39, "difference_as_percent": -0.2}, "search_by_charge": {"+2": "It found no state more than 0.05 eV lower.", "+1": "It found no state more than 0.05 eV lower.", "0": "It found no state more than 0.05 eV lower.", "−1": "It found no state more than 0.05 eV lower."}}, "g0w0": {"method": "Our DFT code ran G₀W₀ from r²SCAN, without spin–orbit coupling, on the host's own cell, with a k-mesh of 6×6×6, and on the defect's closed shells, with the supercell's 128 sites and one k-point. A closed shell's quasiparticle gives the level with the atoms held, and our own code corrects that for the cell's size, taking its charge as a point. VASP's energy of the relaxation that follows is added where an electron leaves, and subtracted where one arrives. A level that takes several electrons at once is the mean of its steps. These levels weren't converged in the cell's size or checked against measurements, and a d or f level can depend strongly on the functional from which G₀W₀ starts.", "host's_gap_eV": 5.78, "levels": {"(+1/0)": {"r²SCAN's_level_as_percent_of_HSE06's_gap": 22, "G₀W₀'s_level_above_its_valence_band_eV": 1.36, "as_percent_of_its_gap": 23, "steps": [{"from_charge": 1, "to_charge": 0, "G₀W₀'s_level_with_the_atoms_held_eV": 1.96, "r²SCAN's_relaxation_energy_in_the_first_supercell_eV": 0.23, "change_in_a_larger_supercell_eV": -0.38}]}, "(0/−1)": {"r²SCAN's_level_as_percent_of_HSE06's_gap": 47, "G₀W₀'s_level_above_its_valence_band_eV": 2.74, "as_percent_of_its_gap": 47, "steps": [{"from_charge": -1, "to_charge": 0, "G₀W₀'s_level_with_the_atoms_held_eV": 2.81, "r²SCAN's_relaxation_energy_in_the_first_supercell_eV": 0.38, "change_in_a_larger_supercell_eV": -0.45}]}}}}, "HSE06": {"method": {"name": "HSE06 supercell at one k-point, with the atoms relaxed from where r²SCAN left them after a search in PBEsol, and from the structures that were supplied afterwards, and corrected for its size, with r²SCAN's changes of energy in a larger supercell of 280 atoms", "program": "Our DFT code, after the semilocal runs in VASP 6.6.1, with our own scripts for the search, the relaxations and the size correction", "known_error": "As it's run here, 22 levels of single acceptors were 0.12 eV from measured ones on average, or 29% of their mean depth. It gave no value for 2 more, which may be the harder ones. The tests of the method as it's run here weren't blind: the calculation, and our rules for which values count, were refined after results on those cases had been seen, though nothing was fitted to them."}, "values": {"host_band_gap_eV": 5.3, "stable_charges": [2, 1, 0, -1], "transition_levels": [{"charges": "+2/+1", "above_valence_band_eV": 0.36, "below_conduction_band_eV": 4.94}, {"charges": "+1/0", "above_valence_band_eV": 1.01, "below_conduction_band_eV": 4.29}, {"charges": "0/-1", "above_valence_band_eV": 2.36, "below_conduction_band_eV": 2.94}], "capture_of_a_carrier": {"charge_before": 0, "captures": "electron", "zero_phonon_line_eV": 2.94, "relaxation_energy_eV": 0.42, "mean_phonon_energy_meV": 71, "huang_rhys_factor": 6.0, "classical_barrier_to_nonradiative_capture_eV": 3.73, "emission_peak_if_radiative_eV": 2.51, "emission_width_at_300_K_eV": 0.44}}}, "DD-RSH-CAM": {"method": {"name": "DD-RSH-CAM supercell at one k-point, with the atoms relaxed from where r²SCAN left them after a search in PBEsol, and from the structures that were supplied afterwards, and corrected for its size, with r²SCAN's changes of energy in a larger supercell of 280 atoms", "program": "Our DFT code, after the semilocal runs in VASP 6.6.1, with our own scripts for the search, the relaxations and the size correction", "known_error": "As it's run here, 20 levels of single acceptors were 0.53 eV from measured ones on average, or 122% of their mean depth, and mostly too deep. We count that as a miss. It gave no value for 4 more, which may be the harder ones. The tests of the method as it's run here weren't blind: the calculation, and our rules for which values count, were refined after results on those cases had been seen, though nothing was fitted to them."}, "values": {"host_band_gap_eV": 5.56, "stable_charges": [2, 1, 0, -1], "transition_levels": [{"charges": "+2/+1", "above_valence_band_eV": 0.54, "below_conduction_band_eV": 5.02}, {"charges": "+1/0", "above_valence_band_eV": 1.21, "below_conduction_band_eV": 4.35}, {"charges": "0/-1", "above_valence_band_eV": 2.55, "below_conduction_band_eV": 3.0}], "capture_of_a_carrier": {"charge_before": 0, "captures": "electron", "zero_phonon_line_eV": 3.0, "relaxation_energy_eV": 0.43, "mean_phonon_energy_meV": 72, "huang_rhys_factor": 6.1, "classical_barrier_to_nonradiative_capture_eV": 3.82, "emission_peak_if_radiative_eV": 2.57, "emission_width_at_300_K_eV": 0.44}}}}, "formation_energy_from_the_elements_in_mid_gap": {"about": "The guest comes from its element at 0 K, and any atom that it replaces returns to its own, so no compound limits their chemical potentials. The Fermi level is in the middle of HSE06's gap, and each method has its own lowest charge there. The elements have r²SCAN's structures and magnetic orders in each method, but for weak moments and moves worth under 0.05 eV, and any change that r²SCAN found in a larger supercell is added in each. Unless it's noted otherwise, the r²SCAN and rev-vdW-DF2 values are VASP's, shifted by our DFT code's difference from it on single points in r²SCAN. The HSE06 value comes from the same code and supercells as its levels, with no dispersion forces. The rev-vdW-DF2 value comes from single points in VASP on r²SCAN's structures and spins, at each charge within 0.5 eV of the lowest in r²SCAN. HSE06's and rev-vdW-DF2's formation energies haven't been checked against measurements. HSE06's value rests on elemental Y, and a hybrid is poorly suited to a metal with partly filled d bands.", "r²SCAN": {"program": "VASP, shifted towards our DFT code", "charge": -1, "energy_eV": 16.39}, "HSE06": {"program": "our DFT code", "charge": -1, "energy_eV": 16.34, "by_charge_with_fermi_level_at_valence_band_top_eV": {"+2": 15.27, "+1": 15.62, "0": 16.63, "−1": 18.99}}, "rev-vdW-DF2": {"program": "VASP, shifted towards our DFT code", "charge": -1, "energy_eV": 15.91}, "agreement": {"on_the_sign": "they agree", "spread_eV": 0.48, "spread_as_percent_of_the_mean_size": 3}}, "explaining_quantities": {"about": "These are for the first supercell, and the charges that came out stable, except those whose energy is only an estimate. Each functional relaxes from the last one's structure, and stops once it's predicted to gain under 8 meV more (16 in r²SCAN, after its first step), so distances may be a few hundredths of an Å off its own minimum, or still the last one's. One k-point can split bonds that should be equal, by as much as 6% for a soft centre in a narrow gap, and so a splitting of that size doesn't show a real distortion. A guest's move off its site may be false too. Orbitals are Kohn–Sham ones at the supercell's one k-point, which misses the band edges, and count from that functional's own valence-band top with no correction for the cell's charge, so they aren't transition levels. The nearest atoms needn't all be bonded.", "host_band_edges_on_r²SCAN's_structure_with_the_mean_potentials_aligned": {"r²SCAN": {"valence_band_top_eV": 0.0, "conduction_band_bottom_eV": 4.33}, "HSE06": {"valence_band_top_eV": -0.6, "conduction_band_bottom_eV": 4.7}}, "host_static_permittivity_in_r²SCAN_principal_values": [5.8, 5.8, 5.8], "r²SCAN": {"moments_and_shares": "within VASP's atomic spheres", "nearest_atoms_of_the_replaced_atom_Å": {"C": [1.54, 1.54, 1.54, 1.54]}, "by_charge": {"+2": {"nearest_atoms_Å": {"C": [1.97, 1.98, 1.98, 2.06, 2.39, 2.39, 2.4]}, "guest_off_its_site_Å": 0.25, "largest_move_of_a_host_atom_Å": 0.51, "the_cell's_moment_μB": 3, "moment_on_the_guest_μB": 0.81, "highest_filled_orbital": {"eV": -0.11, "percent_on_the_guest": 40}, "lowest_empty_orbital": {"eV": 0.73, "percent_on_the_guest": 33}}, "+1": {"nearest_atoms_Å": {"C": [1.89, 1.9, 2.05, 2.05, 2.32, 2.33, 2.33, 2.34]}, "largest_move_of_a_host_atom_Å": 0.55, "the_cell's_moment_μB": 0, "highest_filled_orbital": {"eV": 0.65, "percent_on_the_guest": 32}, "lowest_empty_orbital": {"eV": 1.36, "percent_on_the_guest": 36}}, "0": {"nearest_atoms_Å": {"C": [1.91, 1.92, 2.02, 2.03, 2.38, 2.38]}, "guest_off_its_site_Å": 0.31, "largest_move_of_a_host_atom_Å": 0.54, "the_cell's_moment_μB": 1, "moment_on_the_guest_μB": 0.34, "highest_filled_orbital": {"eV": 1.16, "percent_on_the_guest": 35}, "lowest_empty_orbital": {"eV": 2.23, "percent_on_the_guest": 40}}, "-1": {"nearest_atoms_Å": {"C": [1.94, 1.95, 1.98, 2.0]}, "largest_move_of_a_host_atom_Å": 0.47, "the_cell's_moment_μB": 0, "highest_filled_orbital": {"eV": 1.82, "percent_on_the_guest": 40}, "lowest_empty_orbital": {"eV": 4.97, "percent_on_the_guest": 14}}}}, "HSE06": {"moments_and_shares": "Hirshfeld's and Voronoi's, in our DFT code", "nearest_atoms_of_the_replaced_atom_Å": {"C": [1.54, 1.54, 1.54, 1.54]}, "by_charge": {"+2": {"nearest_atoms_Å": {"C": [1.97, 1.97, 1.98, 2.07, 2.38, 2.38, 2.39]}, "guest_off_its_site_Å": 0.26, "largest_move_of_a_host_atom_Å": 0.51, "the_cell's_moment_μB": 3, "moment_on_the_guest_μB": 0.42, "highest_filled_orbital": {"eV": 0.07, "percent_on_the_guest": 17}, "lowest_empty_orbital": {"eV": 1.4, "percent_on_the_guest": 10}}, "+1": {"nearest_atoms_Å": {"C": [1.89, 1.9, 2.06, 2.07, 2.31, 2.32, 2.32, 2.32]}, "largest_move_of_a_host_atom_Å": 0.56, "the_cell's_moment_μB": 0, "highest_filled_orbital": {"eV": 0.7, "percent_on_the_guest": 9}, "lowest_empty_orbital": {"eV": 2.15, "percent_on_the_guest": 12}}, "0": {"nearest_atoms_Å": {"C": [1.92, 1.93, 2.03, 2.04, 2.37, 2.38, 2.39, 2.4]}, "guest_off_its_site_Å": 0.32, "largest_move_of_a_host_atom_Å": 0.55, "the_cell's_moment_μB": 1, "moment_on_the_guest_μB": 0.15, "highest_filled_orbital": {"eV": 1.29, "percent_on_the_guest": 12}, "lowest_empty_orbital": {"eV": 3.02, "percent_on_the_guest": 14}}, "-1": {"nearest_atoms_Å": {"C": [1.95, 1.95, 1.99, 2.0]}, "largest_move_of_a_host_atom_Å": 0.47, "the_cell's_moment_μB": 0, "highest_filled_orbital": {"eV": 1.95, "percent_on_the_guest": 16}, "lowest_empty_orbital": {"eV": 5.94, "percent_on_the_guest": 5}}}}, "DD-RSH-CAM": {"moments_and_shares": "Hirshfeld's and Voronoi's, in our DFT code", "nearest_atoms_of_the_replaced_atom_Å": {"C": [1.54, 1.54, 1.54, 1.54]}, "by_charge": {"+2": {"nearest_atoms_Å": {"C": [1.97, 1.97, 1.98, 2.07, 2.38, 2.38, 2.39]}, "guest_off_its_site_Å": 0.26, "largest_move_of_a_host_atom_Å": 0.51, "the_cell's_moment_μB": 3, "moment_on_the_guest_μB": 0.43, "highest_filled_orbital": {"eV": 0.06, "percent_on_the_guest": 17}, "lowest_empty_orbital": {"eV": 1.79, "percent_on_the_guest": 10}}, "+1": {"nearest_atoms_Å": {"C": [1.89, 1.9, 2.06, 2.07, 2.3, 2.31, 2.31, 2.32]}, "largest_move_of_a_host_atom_Å": 0.56, "the_cell's_moment_μB": 0, "highest_filled_orbital": {"eV": 0.67, "percent_on_the_guest": 9}, "lowest_empty_orbital": {"eV": 2.58, "percent_on_the_guest": 12}}, "0": {"nearest_atoms_Å": {"C": [1.92, 1.93, 2.03, 2.04, 2.37, 2.37, 2.39, 2.4]}, "guest_off_its_site_Å": 0.33, "largest_move_of_a_host_atom_Å": 0.55, "the_cell's_moment_μB": 1, "moment_on_the_guest_μB": 0.15, "highest_filled_orbital": {"eV": 1.25, "percent_on_the_guest": 12}, "lowest_empty_orbital": {"eV": 3.43, "percent_on_the_guest": 14}}, "-1": {"nearest_atoms_Å": {"C": [1.95, 1.95, 1.99, 2.0]}, "largest_move_of_a_host_atom_Å": 0.47, "the_cell's_moment_μB": 0, "highest_filled_orbital": {"eV": 1.92, "percent_on_the_guest": 16}, "lowest_empty_orbital": {"eV": 6.21, "percent_on_the_guest": 5}}}}}, "structure": {"host": {"relaxed_in": "r²SCAN", "relaxed_by": "our DFT code", "origin_choice": 2, "cell": {"a": 3.56}, "sites": [["C", "8a", 0.125, 0.125, 0.125]], "starting_structure": "a measured one from the Crystallography Open Database"}, "defect_in_r²SCAN": {"supercell_vectors_Å": [[7.119, -7.119, 0.0], [7.119, 0.0, 7.119], [0.0, -7.119, 7.119]], "the_16_nearest_atoms_from_the_guest_by_charge_Å": {"+2": [["C", -1.01, 1.35, 1.03], ["C", -1.01, -1.03, -1.35], ["C", 1.36, -1.02, 1.02], ["C", 1.21, 1.18, -1.18], ["C", -1.67, -1.69, -0.17], ["C", -1.67, 0.17, 1.69], ["C", 0.19, -1.69, 1.69], ["C", -1.67, 0.13, -1.97], ["C", -1.67, 1.98, -0.13], ["C", 0.15, -1.69, -1.97], ["C", 0.15, 1.97, 1.69], ["C", 1.99, 0.13, 1.69], ["C", 1.99, -1.69, -0.13], ["C", -2.53, -0.74, 0.74], ["C", 0.16, 1.94, -1.94], ["C", -0.72, -0.74, 2.55]], "+1": [["C", -0.7, 1.25, 1.23], ["C", -0.7, -1.24, -1.26], ["C", 1.48, -1.0, 0.99], ["C", 1.47, 1.01, -1.01], ["C", -1.41, 0.05, 1.84], ["C", -1.41, -1.86, -0.06], ["C", -1.4, 1.86, 0.03], ["C", -1.4, -0.04, -1.87], ["C", 0.45, -1.79, 1.78], ["C", -2.26, -0.87, 0.86], ["C", -2.26, 0.88, -0.89], ["C", 0.45, 1.79, -1.8], ["C", 0.44, 1.86, 1.84], ["C", 0.44, -1.85, -1.87], ["C", -0.46, -0.87, 2.67], ["C", -0.46, -2.68, 0.86]], "0": [["C", -0.84, -1.2, -1.23], ["C", -0.84, 1.24, 1.2], ["C", 1.41, -1.02, 1.02], ["C", 1.39, 1.05, -1.04], ["C", -1.52, -1.83, -0.06], ["C", -1.52, 0.07, 1.83], ["C", -1.52, -0.02, -1.86], ["C", -1.52, 1.87, 0.03], ["C", 0.35, -1.78, 1.78], ["C", 0.35, 1.82, -1.81], ["C", 0.31, -1.83, -1.86], ["C", 0.31, 1.87, 1.83], ["C", -2.36, -0.86, 0.86], ["C", -2.36, 0.9, -0.89], ["C", 2.13, 0.0, 1.79], ["C", 2.13, -1.79, 0.0]], "-1": [["C", -1.03, 1.14, 1.18], ["C", -1.04, -1.19, -1.15], ["C", 1.25, 1.08, -1.09], ["C", 1.23, -1.12, 1.11], ["C", -1.72, 1.81, 0.06], ["C", -1.72, -0.07, -1.82], ["C", -1.72, 0.02, 1.85], ["C", -1.72, -1.85, -0.03], ["C", 0.16, 1.79, -1.8], ["C", 0.08, 1.81, 1.84], ["C", 0.15, -1.83, 1.82], ["C", 0.08, -1.85, -1.81], ["C", 1.94, 1.8, -0.02], ["C", 1.94, 0.01, -1.8], ["C", 1.93, -0.05, 1.83], ["C", 1.93, -1.84, 0.04]]}}}, "notes": {"on all the methods": ["Charges from +3 to −1 were calculated, in a supercell of 128 atoms whose images lie 10.1 Å apart. There, at one mean-value k-point, away from Γ, VASP relaxed 49 defect structures with PBEsol, and then, with r²SCAN, the best at each charge that the defect held. A relaxation stops, often at its first step in the second functional, once it is predicted to gain under 4 meV more in the first or 8 meV in the second (16 after its first step), and that gain is counted. One that runs out of steps may have up to 50 meV left. The size correction (after Kumagai and Oba) uses a static permittivity of 5.8. Of the structures in PBEsol, 32 began from random distortions, at charges of +2, +1, 0 and −1. Where PBEsol left other forms near the best there, the lowest few were relaxed in r²SCAN too. That stage found no clearly lower state that is counted. After all that, one more structure was supplied, since other runs of ours suggested a lower state or a further stable charge. At +2 there was one from a separate search of ours for the same defect, in r²SCAN and HSE06, whose moves of the atoms were copied from a wider supercell. That one was relaxed in r²SCAN in the first supercell and, if it was sound there, in the larger one, which decides. That lowered r²SCAN's own state by 0.22 eV at +2. No such find was supplied at other charges, whose changes in the larger supercell stay as they were.", "At a charge of −1 the larger supercell changed the energy by far more than is usual, so the two cells may have relaxed to different structures, and the energies and levels there are less sure.", "Only the nearest neighbours are listed, so longer bonds may be left out.", "Every value leaves out spin–orbit coupling, which in r²SCAN hardly changes the host's gap.", "The host was relaxed with its symmetry kept. On a coarser k-mesh that both codes took, VASP's gap with the supercell's PAW files differs from our DFT code's in HSE06 by −0.018 eV (−0.3%), and in DD-RSH-CAM by −0.009 eV (−0.2%).", "DD-RSH-CAM's share of exact exchange comes from the electronic permittivity in r²SCAN, and wasn't made self-consistent. Fitted to the screening in the random-phase approximation on r²SCAN's bands, its inverse range is 1.68 Å⁻¹.", "The search can still miss a lower structure. In 91 settled defects of a random sample, twelve further random starting structures at each charge that they held lowered the least energy at some Fermi level by over 0.1 eV in 11, in r²SCAN's first supercell. The median of those falls was 0.4 eV (17% of the gap), and the largest 1.9 eV. Counting unstable charges too, 27 of 424 states fell by over 0.1 eV. This record's values include no such further random structures.", "To scale any error here, 0.1 eV is 1.9% of this crystal's gap in HSE06. The tests and other runs of ours that the methods' notes cite mostly used earlier builds of the programs."], "on r²SCAN": ["Aligned by the mean electrostatic potential, HSE06's valence-band top lies 0.60 eV below r²SCAN's, and its conduction-band bottom 0.38 eV above r²SCAN's, whose gap is 4.33 eV with the supercell's settings. Unless it is said below, a deep level stays put while those edges move, so its depth changes by that edge's shift.", "With r²SCAN, VASP also relaxed the states that are stable or nearly so in a larger supercell, of 280 atoms whose images lie 12.8 Å apart, and corrected them likewise. That changed their energies by −0.27 eV at +2, +0.12 eV at +1, −0.26 eV at 0 and −0.70 eV at −1. The results include those changes, while the structures are the first cell's. Any other charge takes the change of the nearest one that was repeated. Counting from the valence-band top, the first cell alone gave (+2/+1) at 0.12 eV; (+1/0) at 1.54 eV; (0/−1) at 2.93 eV. A still larger cell might move (+2/+1), (+1/0), (0/−1) and the formation energy by up to as much again, either way.", "At a charge of −1, it has 4 C at 1.94 to 2.00 Å, where C had 4 C at 1.54 Å. At a charge of 0, with one unpaired electron and 76% of the atoms' spin on one Y and two C, it has 4 C at 1.91 to 2.03 Å, where C had 4 C at 1.54 Å, and lies 0.3 Å off the site. At a charge of +1, it has 4 C at 1.89 to 2.05 Å, where C had 4 C at 1.54 Å, and lies 0.4 Å off the site. At a charge of +2, with three unpaired electrons and 70% of the atoms' spin on one Y and three C, it has 7 C at 1.97 to 2.40 Å, where C had 7 C at 1.54 to 2.52 Å.", "At a charge of 0 the defect can capture an electron from the conduction-band bottom, which frees 2.81 eV. The atoms then move, by 2.0 amu^½ Å in mass-weighted distance, and give 0.40 eV to phonons, so the emission peaks at 2.41 eV. That relaxation includes its change of +0.07 eV from the first supercell to the larger one in r²SCAN, since that cell changed the two charges' energies unequally. By the forces that set off that motion, the phonons' mean energy is 71 meV, and so the Huang–Rhys factor is 5.7. That makes the band 0.40 eV wide at half its height in the cold, and 0.43 eV at 300 K. The two states' parabolas cross 3.6 eV up, which is the classical barrier to capture without light. Any error in HSE06's gap passes into these energies. Stiff modes rule the phonons' mean energy, so the Huang–Rhys factor is a lower bound. In our tests of an earlier version of this method in GaN, emission peaks were 0.15 to 0.9 eV too low, or 4 to 26% of its gap.", "At a charge of +3, where it isn't stable, the last carriers may be the band's own, which only so small a cell holds near the defect. The size correction reaches 3.5 eV in the first supercell, so the energy at a charge of +3 and +2 is less sure. The level (+2/+1) lies inside r²SCAN's own valence band, and would leave the gap if it moved with that edge to HSE06's. Where Y has a partly filled d shell, its levels are less sure, since r²SCAN misplaces such a shell. HSE06 often makes so wide a gap too narrow, by a few tenths of an eV or, in the widest, by over 2 eV, so levels may lie further from one edge or both than is given, and one just inside the true gap may be missed. The edges' error also passes into the formation energies of charged states, and of those with a shallow or localised carrier.", "The chemical potentials rest on energies at 0 K in r²SCAN, by our DFT code, of the elements, the host and any competing phases, each relaxed within its symmetry and searched for lower magnetic states in small cells. Those phases were picked from lists of known and predicted crystals by earlier calculations and learned potentials' estimates, so one may have been missed. Unmeasured cells that seem to be only the host with a little of the guest weren't counted.", "Carbon's chemical potential is diamond's own, counted from graphite."], "on HSE06": ["Our DFT code then relaxed the perfect cell and seven of the defect's structures in HSE06, on the same lattice. The perfect cell's atoms hardly moved. The valence-band top is the perfect cell's highest level, moved by HSE06's step from its k-point to the true top, and the gap of 5.3 eV is HSE06's by our DFT code.", "At each structure's end our DFT code searched for a lower electronic state, with the net spin free. The atoms were held in that search, so it can miss a state that is lower only once they have moved. For the states that count it found none more than 0.03 eV lower.", "Last, this hybrid relaxed the defect straight from each supplied structure. At +2 that gave the state that counts, whose gain on relaxing is from there.", "With r²SCAN, VASP also relaxed the states that are stable or nearly so in a larger supercell, of 280 atoms whose images lie 12.8 Å apart, and corrected them likewise. That changed their energies by −0.27 eV at +2, +0.12 eV at +1, −0.26 eV at 0 and −0.70 eV at −1. HSE06 wasn't run in that cell, and its energies at those charges are given the same changes. A still larger cell might move a level by up to as much again, either way. Any other charge takes the change of the nearest one that was repeated.", "As the Fermi level rises through the gap, the defect's charge goes from +2 to +1, then 0, then −1. (+2/+1) lies 0.36 eV above the valence-band top and 4.94 eV below the conduction-band bottom. (+1/0) lies 1.01 eV above the valence-band top and 4.29 eV below the conduction-band bottom. (0/−1) lies 2.36 eV above the valence-band top and 2.94 eV below the conduction-band bottom.", "Counting from the valence-band top, the study from r²SCAN's energies, in the same gap, has (+2/+1) at 0.51 eV; (+1/0) at 1.16 eV; (0/−1) at 2.48 eV.", "At a charge of −1, it has 4 C at 1.95 to 2.00 Å, where C had 4 C at 1.54 Å. At a charge of 0, with one unpaired electron and 62% of the atoms' spin on two C and one Y, it has 4 C at 1.92 to 2.04 Å, where C had 4 C at 1.54 Å, and lies 0.3 Å off the site. At a charge of +1, it has 5 C at 1.89 to 2.31 Å, where C had 4 C at 1.54 Å, and lies 0.4 Å off the site. At a charge of +2, with three unpaired electrons and 58% of the atoms' spin on one Y and four C, it has 7 C at 1.97 to 2.39 Å, where C had 7 C at 1.54 to 2.52 Å, and lies 0.3 Å off the site.", "The defect's own relaxation in HSE06 gained 0.02 eV at +3, 0.12 eV at +2, 0.02 eV at +1, 0.01 eV at 0 and 0.01 eV at −1.", "At a charge of 0 the defect can capture an electron from the conduction-band bottom, which frees 2.94 eV. The atoms then move, by 2.1 amu^½ Å in mass-weighted distance, and give 0.42 eV to phonons, so the emission peaks at 2.51 eV. That relaxation includes its change of +0.07 eV from the first supercell to the larger one in r²SCAN, since that cell changed the two charges' energies unequally. By the forces that set off that motion, the phonons' mean energy is 71 meV, and so the Huang–Rhys factor is 6.0. That makes the band 0.41 eV wide at half its height in the cold, and 0.44 eV at 300 K. The two states' parabolas cross 3.7 eV up, which is the classical barrier to capture without light. Any error in HSE06's gap passes into these energies. Stiff modes rule the phonons' mean energy, so the Huang–Rhys factor is a lower bound. This hybrid's light, as it's calculated here, wasn't checked against measurement.", "HSE06 often makes so wide a gap too narrow, by a few tenths of an eV or, in the widest, by over 2 eV, so levels may lie further from one edge or both than is given, and one just inside the true gap may be missed."], "on DD-RSH-CAM": ["Our DFT code then relaxed the perfect cell and seven of the defect's structures in DD-RSH-CAM, on the same lattice. The perfect cell's atoms hardly moved. The valence-band top is the perfect cell's highest level, moved by DD-RSH-CAM's step from its k-point to the true top, and the gap of 5.6 eV is DD-RSH-CAM's by our DFT code. DD-RSH-CAM's share of exact exchange falls from 100% at short range to 17% at long range, which is the inverse of the crystal's electronic permittivity, and is half way between at 0.3 Å.", "At each structure's end our DFT code searched for a lower electronic state, with the net spin free. The atoms were held in that search, so it can miss a state that is lower only once they have moved. For the states that count it found none more than 0.03 eV lower.", "Last, this hybrid relaxed the defect straight from each supplied structure. At +2 that gave the state that counts, whose gain on relaxing is from there.", "With r²SCAN, VASP also relaxed the states that are stable or nearly so in a larger supercell, of 280 atoms whose images lie 12.8 Å apart, and corrected them likewise. That changed their energies by −0.27 eV at +2, +0.12 eV at +1, −0.26 eV at 0 and −0.70 eV at −1. DD-RSH-CAM wasn't run in that cell, and its energies at those charges are given the same changes. A still larger cell might move a level by up to as much again, either way. Any other charge takes the change of the nearest one that was repeated.", "As the Fermi level rises through the gap, the defect's charge goes from +2 to +1, then 0, then −1. (+2/+1) lies 0.54 eV above the valence-band top and 5.02 eV below the conduction-band bottom. (+1/0) lies 1.21 eV above the valence-band top and 4.35 eV below the conduction-band bottom. (0/−1) lies 2.55 eV above the valence-band top and 3.00 eV below the conduction-band bottom.", "Counting from the valence-band top, the study from r²SCAN's energies, in HSE06's gap of 5.3 eV, has (+2/+1) at 0.51 eV; (+1/0) at 1.16 eV; (0/−1) at 2.48 eV. That puts (+2/+1) 4.79 eV, (+1/0) 4.13 eV and (0/−1) 2.81 eV below HSE06's conduction-band bottom.", "At a charge of −1, it has 4 C at 1.95 to 2.00 Å, where C had 4 C at 1.54 Å. At a charge of 0, with one unpaired electron and 62% of the atoms' spin on two C and one Y, it has 4 C at 1.92 to 2.04 Å, where C had 4 C at 1.54 Å, and lies 0.3 Å off the site. At a charge of +1, it has 5 C at 1.89 to 2.30 Å, where C had 4 C at 1.54 Å, and lies 0.4 Å off the site. At a charge of +2, with three unpaired electrons and 59% of the atoms' spin on one Y and four C, it has 7 C at 1.97 to 2.39 Å, where C had 7 C at 1.54 to 2.52 Å, and lies 0.3 Å off the site.", "The defect's own relaxation in DD-RSH-CAM gained 0.02 eV at +3, 0.13 eV at +2, 0.02 eV at +1, 0.01 eV at 0 and 0.01 eV at −1.", "At a charge of 0 the defect can capture an electron from the conduction-band bottom, which frees 3.00 eV. The atoms then move, by 2.1 amu^½ Å in mass-weighted distance, and give 0.43 eV to phonons, so the emission peaks at 2.57 eV. That relaxation includes its change of +0.07 eV from the first supercell to the larger one in r²SCAN, since that cell changed the two charges' energies unequally. By the forces that set off that motion, the phonons' mean energy is 72 meV, and so the Huang–Rhys factor is 6.1. That makes the band 0.41 eV wide at half its height in the cold, and 0.44 eV at 300 K. The two states' parabolas cross 3.8 eV up, which is the classical barrier to capture without light. Any error in DD-RSH-CAM's gap passes into these energies. Stiff modes rule the phonons' mean energy, so the Huang–Rhys factor is a lower bound. This hybrid's light, as it's calculated here, wasn't checked against measurement."]}, "run_times": ["HSE06 single point, with a search for lower states, in our DFT code, 2 runs (128 atoms): 8 to 14 s each on one H200.", "HSE06 relaxation, with a search for lower states, in our DFT code, 7 runs (128 atoms): 9 to 28 s each on one H200.", "HSE06 band edges of the host in our DFT code (2 atoms): 4 s on 16 vCPUs (AMD EPYC).", "DD-RSH-CAM single point, with a search for lower states, in our DFT code, 2 runs (128 atoms): 10 to 24 s each on one H200.", "DD-RSH-CAM relaxation, with a search for lower states, in our DFT code, 7 runs (128 atoms): 19 to 47 s each on one H200.", "DD-RSH-CAM band edges of the host in our DFT code (2 atoms): 6 s on 16 vCPUs (AMD EPYC).", "HSE06 relaxation, with a search for lower states, in our DFT code (128 atoms): 2,352 s on 8 vCPUs (Intel Xeon).", "DD-RSH-CAM relaxation, with a search for lower states, in our DFT code (128 atoms): 1,489 s on 8 vCPUs (Intel Xeon).", "HSE06 single point of a reference in our DFT code, 2 runs (2 to 4 atoms): 16 to 70 s each on 8 vCPUs (AMD EPYC, Intel Xeon).", "r²SCAN single point, with a search for lower states, in our DFT code, 5 runs (128 atoms): 53 to 113 s each on 8 vCPUs (AMD EPYC, Intel Xeon).", "r²SCAN single point of a reference in our DFT code, 2 runs (2 to 4 atoms): 4 to 26 s each on 8 vCPUs (AMD EPYC, Intel Xeon).", "G₀W₀ of the host in our DFT code (2 atoms): 8 s on 16 vCPUs (AMD EPYC).", "G₀W₀ of a doped supercell in our DFT code, 2 runs (128 atoms): 39 to 97 s each on 16 vCPUs (AMD EPYC)."]}